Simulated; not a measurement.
{"formula": "Ca3Ni2Ga9", "space_group": "Immm", "property": "orbital make-up of the electronic states", "method": {"name": "r²SCAN, with Löwdin's projections of the states", "program": "our DFT code", "known_error": "In our tests on 61 crystals, our DFT code and VASP agreed within 0.05 eV on a centre and 1 point on a share nine times in ten, but another choice of orbitals often changes a share by 10 to 60% of itself, and typically moves a centre by 0.1 eV, or by 0.3 for an early metal's d and 0.7 for a metal's p."}, "notes": ["Our DFT code projects the states on free atoms' orbitals, made orthogonal by Löwdin's method, and our own script averages over energy, so counts and shares are approximate.", "A shell's centre is the mean energy of the middle 80% of its filled states, over all its element's atoms, and its marks are the means around their 10% and 90% points. Its count includes its share of the bonds, so a formally empty shell has one too.", "Energies are from the Fermi level, and states are counted down to −12 eV, or −17 for Ga 4s and Ga 4p. A shell may have gaps between its marks, so its centre is a mean and needn't be a level. Weight in a distant band can pull a mark far out, and the centre too.", "Densities of states are of both spins, and are converged to about 5%, except beside narrow peaks and in dips. Those at the Fermi level are averaged over about 0.1 eV, so beside a steep edge they take in its tail.", "The rest of the states lies in shells that aren't named, such as most elements' outer s, or in no orbital, as between the atoms. Most metals' empty p shells aren't projected on, so their neighbours' counts and shares take in part of that weight.", "The empty d shell of Ca is projected on for the shares, and not for the counts.", "The d shell of Ca is wide enough to take in part of the neighbours' states, so its weight at the Fermi level can be too high."], "structure": {"cell": {"a": 4.183, "b": 9.673, "c": 12.214}, "sites": [["Ca", "2a", 0, 0, 0], ["Ca", "4i", 0, 0, 0.3064], ["Ni", "4h", 0, 0.2011, 0.5], ["Ga", "2d", 0.5, 0, 0.5], ["Ga", "8l", 0, 0.283, 0.1269], ["Ga", "8l", 0, 0.3623, 0.3422]], "relaxed_in": "r²SCAN", "starting_structure": "a calculated one from the Alexandria database"}, "values": {"filled_shells": {"Ni 3d": {"electrons_per_atom": 8.9, "centre_eV": -1.76, "lower_mark_eV": -2.9, "upper_mark_eV": -0.8}, "Ga 4s": {"electrons_per_atom": 1.1, "centre_eV": -6.77, "lower_mark_eV": -9.8, "upper_mark_eV": -2.5}, "Ga 4p": {"electrons_per_atom": 2.4, "centre_eV": -3.26, "lower_mark_eV": -7.9, "upper_mark_eV": -0.7}}, "states_at_the_fermi_level_per_eV_per_atom": 0.35, "mean_states_per_eV_per_atom_in_ranges_from_the_fermi_level": {"−1.5 to 0 eV": 0.62, "−0.3 to 0 eV": 0.33, "0 to 0.3 eV": 0.27, "0 to 1.5 eV": 0.3}, "shares_at_the_fermi_level_percent": {"Ga 4p": 49, "Ni 3d": 23, "Ca 3d": 18, "Ga 4s": 5, "the rest": 4}, "states_at_the_fermi_level_per_eV_per_atom_of_its_element": {"Ca 3d": 0.3, "Ni 3d": 0.57, "Ga 4s": 0.029, "Ga 4p": 0.26}}, "ground_state": {"method": "r²SCAN", "program": "our DFT code", "energy_above_hull_meV_per_atom": 60, "magnetic_order": "none"}, "notes_on_the_results": {"notes": ["Within 1.5 eV of the Fermi level the density of states, per eV and atom and averaged over about 0.1 eV, is highest (0.99) at the lower end of that range. Within 1.5 eV of the Fermi level it is lowest (0.24) at +0.25 eV."]}, "run_times": {"this_property": ["Our DFT code, r²SCAN single point with density of states, 2 runs (14 atoms, 9×9×9 k-mesh, 17×17×17 k-mesh for the density of states): 1.7 to 1.8 min each on 16 vCPUs (AMD EPYC).", "Of these, the runs added for the analysis of the shells (methods run: r²SCAN) used 29 vCPU-minutes.", "Of these, the runs added for the analysis of the Fermi level (methods run: r²SCAN) used 28 vCPU-minutes.", "A calculation may also rest on runs that weren't added for it."]}}